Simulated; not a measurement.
{"conductor": "Al3Zr (D023)", "space_group": "I4/mmm (139)", "shape": "a free-standing (001) film with both faces ending in Al that, as cut, lies 2.14 Å above the next layer, of Al and Zr", "atoms_in_the_bare_cut's_repeat": "Al8Zr2", "nominal_thickness_nm_at_r²SCAN's_lattice": 1.08, "series": ["The (001) films of Al3Zr (D023) with both faces ending in Al that, as cut, lies 2.14 Å above the next layer, of Al and Zr", "Conductors' bare films of about 1.15 nm in thickness"], "about": "The ballistic conductance counts the channels that are open along the current, with the atoms at rest. It's the most that this perfect periodic structure could pass, with ideal contacts, and isn't a resistivity: a real line conducts far less once it's longer than a mean free path, and roughness can scatter its surface's states most.", "method": "Plane-wave PAW DFT in VASP, in r²SCAN, PBEsol, RPBE and PBEsol+SOC, at 450 eV, with the datasets Al and Zr_sv, about 15 Å of vacuum and no dipole correction. The structure is r²SCAN's, and in PBEsol and RPBE it's scaled evenly to that method's own bulk volume, without being relaxed again. PBEsol+SOC adds spin–orbit coupling to PBEsol's converged potential, without further self-consistency. The self-consistent run, which gives the work function, has a Gaussian smearing of 0.06 eV, and k-points that span 60 Å or more. In its fixed potential we took the bands and their slopes at 630 k-points in r²SCAN, on a mesh that is 3 times as fine near the Fermi level. Our own script then continued each level linearly across its cell of that mesh, found the chemical potential at 300 K, and averaged the number of open channels over the electrons' energies. The bulk's values are calculated likewise, along the same direction. The nominal thickness is that of a layer that holds the conductor's atoms at the bulk's mean volume for an atom. The excess energy is at 0 K, over as much of the bulk crystal as its atoms make, with the rest as Al metal. That is a lower bound, as the conductor may form a richer compound before it can stand beside that element. 1 fΩ m² is 10⁻¹⁵ Ω m², and one quantum is 77.5 µS.", "structure_found_by": "It's a flat cut through the crystal. It keeps r²SCAN's bulk lattice along its plane, in the shortest repeat. PBEsol relaxed all its atoms, both as cut and from a shaken start with no symmetry. The shaken one ended no lower, to within 5 meV, so r²SCAN then relaxed the other. Longer repeats and other packings weren't searched, so it needn't be the lowest form, and a real film might reconstruct or break up. r²SCAN's relaxation has 0.1 eV of smearing, and k-points that span 40 Å or more. With those it also tried a start with parallel moments and one with mixed signs. No moment of 0.1 μB stayed that lowers the cell by 3 meV, so the final runs start with no spin.", "tests": "Our sums gave free electrons' exact conductance within 1% in one, two and three dimensions, but they can miscount at a node or a small gap, usually upwards, unless the mesh there is very fine. Several metals' bulk conductances are within about 1% of those that a second code, our DFT code, gave by another method, and CoSi's and CuAl2's within 3%. A finer mesh moved most tested bulks' by at most about 1%. In seven films, of Cu, Ru, Mo, NiAl, MoP, CoSi and NbAs, a cutoff of 600 eV, 5 Å more vacuum, denser k-points or a finer mesh for the bands moved r²SCAN's conductance by at most 1.1%, its excess energy by 0.4% and its work function by 0.03 eV (0.7%). ", "lab_check": "The conductance hasn't been checked against measurements. The work functions missed our check, on 24 clean faces of ten elements, in films of 1.5 nm or more, against Derry, Kern and Worth's recommended values (as arXiv:1902.07811 quotes them). On average r²SCAN's were 0.28 eV (5.9%) off, PBEsol's 0.20 eV (4.2%) and RPBE's 0.41 eV (8.7%), mostly too low, where our mark was 5%. Their changes between faces were 38 to 43% off, against a mark of 35%, though about 89% had the right sign.", "results": {"r²SCAN": {"ballistic_conductance_along": {"[010]": {"in_quanta_of_2e2_over_h_per_nm_of_width": 7.77, "per_area_of_the_cross_section_per_fOhm_m2": 0.559, "the_bulk's_per_fOhm_m2": 0.435, "over_the_bulk's": 1.29, "quanta_with_the_chemical_potential_shifted_by_eV": {"-0.2": 8.2, "-0.1": 8.36, "+0.1": 7.13, "+0.2": 7.13}, "conductivity_over_the_bulk's_if_all_states_had_one_lifetime": 1.19}, "[110]": {"in_quanta_of_2e2_over_h_per_nm_of_width": 7.76, "per_area_of_the_cross_section_per_fOhm_m2": 0.559, "the_bulk's_per_fOhm_m2": 0.43, "over_the_bulk's": 1.3, "quanta_with_the_chemical_potential_shifted_by_eV": {"-0.2": 8.02, "-0.1": 8.23, "+0.1": 7.28, "+0.2": 7.47}, "conductivity_over_the_bulk's_if_all_states_had_one_lifetime": 1.19}}, "density_of_states_at_the_chemical_potential_per_eV_and_atom_of_the_conductor": 0.438, "the_bulk's_density_of_states": 0.238, "work_function_eV": 4.33, "excess_energy_eV_per_atom": 0.28, "excess_energy_per_nominal_surface_J_m2": 1.4}, "PBEsol": {"lengths_scaled_by": 0.9977, "ballistic_conductance_along": {"[010]": {"in_quanta_of_2e2_over_h_per_nm_of_width": 7.99, "per_area_of_the_cross_section_per_fOhm_m2": 0.577, "the_bulk's_per_fOhm_m2": 0.442, "over_the_bulk's": 1.31, "quanta_with_the_chemical_potential_shifted_by_eV": {"-0.2": 8.21, "-0.1": 8.53, "+0.1": 7.12, "+0.2": 7.27}, "conductivity_over_the_bulk's_if_all_states_had_one_lifetime": 1.17}, "[110]": {"in_quanta_of_2e2_over_h_per_nm_of_width": 7.93, "per_area_of_the_cross_section_per_fOhm_m2": 0.572, "the_bulk's_per_fOhm_m2": 0.435, "over_the_bulk's": 1.32, "quanta_with_the_chemical_potential_shifted_by_eV": {"-0.2": 8.02, "-0.1": 8.36, "+0.1": 7.32, "+0.2": 7.6}, "conductivity_over_the_bulk's_if_all_states_had_one_lifetime": 1.17}}, "density_of_states_at_the_chemical_potential_per_eV_and_atom_of_the_conductor": 0.513, "the_bulk's_density_of_states": 0.256, "work_function_eV": 4.32, "excess_energy_eV_per_atom": 0.281, "excess_energy_per_nominal_surface_J_m2": 1.42}, "RPBE": {"lengths_scaled_by": 1.0113, "ballistic_conductance_along": {"[010]": {"in_quanta_of_2e2_over_h_per_nm_of_width": 7.88, "per_area_of_the_cross_section_per_fOhm_m2": 0.561, "the_bulk's_per_fOhm_m2": 0.428, "over_the_bulk's": 1.31, "quanta_with_the_chemical_potential_shifted_by_eV": {"-0.2": 8.39, "-0.1": 8.55, "+0.1": 7.18, "+0.2": 7.2}, "conductivity_over_the_bulk's_if_all_states_had_one_lifetime": 1.19}, "[110]": {"in_quanta_of_2e2_over_h_per_nm_of_width": 7.87, "per_area_of_the_cross_section_per_fOhm_m2": 0.56, "the_bulk's_per_fOhm_m2": 0.422, "over_the_bulk's": 1.33, "quanta_with_the_chemical_potential_shifted_by_eV": {"-0.2": 8.22, "-0.1": 8.42, "+0.1": 7.4, "+0.2": 7.47}, "conductivity_over_the_bulk's_if_all_states_had_one_lifetime": 1.19}}, "density_of_states_at_the_chemical_potential_per_eV_and_atom_of_the_conductor": 0.504, "the_bulk's_density_of_states": 0.261, "work_function_eV": 4.23, "excess_energy_eV_per_atom": 0.243, "excess_energy_per_nominal_surface_J_m2": 1.19}, "PBEsol+SOC": {"lengths_scaled_by": 0.9977, "ballistic_conductance_along": {"[010]": {"in_quanta_of_2e2_over_h_per_nm_of_width": 7.97, "per_area_of_the_cross_section_per_fOhm_m2": 0.575, "the_bulk's_per_fOhm_m2": 0.441, "over_the_bulk's": 1.3, "quanta_with_the_chemical_potential_shifted_by_eV": {"-0.2": 7.95, "-0.1": 8.5, "+0.1": 7.05, "+0.2": 7.25}, "conductivity_over_the_bulk's_if_all_states_had_one_lifetime": 1.15}, "[110]": {"in_quanta_of_2e2_over_h_per_nm_of_width": 7.9, "per_area_of_the_cross_section_per_fOhm_m2": 0.57, "the_bulk's_per_fOhm_m2": 0.434, "over_the_bulk's": 1.31, "quanta_with_the_chemical_potential_shifted_by_eV": {"-0.2": 7.8, "-0.1": 8.32, "+0.1": 7.26, "+0.2": 7.58}, "conductivity_over_the_bulk's_if_all_states_had_one_lifetime": 1.15}}, "density_of_states_at_the_chemical_potential_per_eV_and_atom_of_the_conductor": 0.513, "the_bulk's_density_of_states": 0.256}}, "agreement_on_the_conductance_per_area": {"[010]": {"range_across_methods_as_percent_of_their_mean": 3, "it_is": "above the bulk's in every method"}, "[110]": {"range_across_methods_as_percent_of_their_mean": 2, "it_is": "above the bulk's in every method"}}, "inside_the_film": {"about": "In r²SCAN. The shares of the conductance along [010] weigh each state by its projections on the atoms' spheres, which favour d orbitals.", "layers": 7, "spacings_of_the_top_layers_in_the_bulk_and_here_A": [[2.143, 2.073], [0.117, 0.074], [2.044, 2.044]], "percent_of_the_conductance_by_layer_from_the_top": [["Al2", 17.5], ["Al", 4.0], ["Zr", 24.7], ["Al2", 7.7], ["Zr", 24.7], ["Al", 4.0], ["Al2", 17.5]]}, "structure_in_r²SCAN": {"repeat_A": [[3.998, 0.0, 0.0], [0.0, 3.998, 0.0]], "currents'_directions": {"[010]": [1.0, 0.0, 0.0], "[110]": [0.707, -0.707, 0.0]}, "atoms_A": [["Al", 0.0, -1.999, 7.608], ["Al", 1.999, 0.0, 7.608], ["Al", 1.999, -1.999, 9.682], ["Zr", 0.0, 0.0, 9.756], ["Al", 1.999, 0.0, 11.8], ["Al", 0.0, -1.999, 11.8], ["Zr", 0.0, 0.0, 13.844], ["Al", 1.999, -1.999, 13.918], ["Al", 1.999, 0.0, 15.992], ["Al", 0.0, -1.999, 15.992]]}, "run_times": ["r²SCAN relaxation of a bulk crystal, in VASP, 4 runs (1 to 8 atoms): 12 to 1,015 s each on 16 vCPUs (AMD EPYC, Intel Xeon).", "r²SCAN bands of a bulk crystal, in VASP (8 atoms): 2,958 s on 32 vCPUs (AMD EPYC).", "PBEsol relaxation of a bulk crystal, in VASP, 4 runs (1 to 8 atoms): 6 to 493 s each on 16 vCPUs (AMD EPYC).", "PBEsol bands of a bulk crystal, in VASP (8 atoms): 1,042 s on 32 vCPUs (Intel Xeon).", "RPBE relaxation of a bulk crystal, in VASP, 4 runs (1 to 8 atoms): 6 to 1,514 s each on 16 vCPUs (AMD EPYC, Intel Xeon).", "RPBE bands of a bulk crystal, in VASP (8 atoms): 1,830 s on 32 vCPUs (AMD EPYC).", "PBEsol bands with spin–orbit coupling of a bulk crystal, in VASP (8 atoms): 4,928 s on 32 vCPUs (Intel Xeon).", "PBEsol relaxation of a film, in VASP, 2 runs (10 atoms): 45 to 133 s each on 16 vCPUs (AMD EPYC, Intel Xeon).", "r²SCAN relaxation of a film, in VASP (10 atoms): 145 s on 16 vCPUs (Intel Xeon).", "r²SCAN single point of a film, in VASP, 2 runs (10 atoms): 300 to 359 s each on 16 vCPUs (AMD EPYC, Intel Xeon).", "r²SCAN bands of a film, in VASP (10 atoms): 2,802 s on 16 vCPUs (AMD EPYC).", "r²SCAN single point of a bulk crystal, in VASP, 2 runs (1 to 8 atoms): 20 to 1,221 s each on 16 vCPUs (AMD EPYC).", "PBEsol bands of a film, in VASP (10 atoms): 1,670 s on 16 vCPUs (AMD EPYC).", "PBEsol single point of a bulk crystal, in VASP, 2 runs (1 to 8 atoms): 5 to 792 s each on 16 vCPUs (AMD EPYC).", "RPBE bands of a film, in VASP (10 atoms): 944 s on 16 vCPUs (AMD EPYC).", "RPBE single point of a bulk crystal, in VASP, 2 runs (1 to 8 atoms): 37 to 383 s each on 16 vCPUs (AMD EPYC).", "PBEsol bands with spin–orbit coupling of a film, in VASP (10 atoms): 4,528 s on 16 vCPUs (Intel Xeon)."]}